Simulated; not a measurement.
{"title": "Cl₂ breaking the Si–O back bond of (*O)₃SiCl, on α-cristobalite SiO₂(101) with 4.9 single silanols per nm²", "sort": "cleavage of a back bond", "process": "chemical etching, by neutral molecules or atoms in a vacuum, with no ions, light or solvent", "equation": "(*O)₃SiCl + Cl₂(g) → (*O)₂SiCl₂ + *OCl", "notation": "A star marks an atom that is bound to the rest of the solid, a dot a dangling bond, and (g) one molecule or atom in the gas.", "surface": "α-cristobalite SiO₂(101) with 4.9 single silanols per nm². On the reacting Si atom, Cl took the place of OH.", "molecules": ["Cl₂, chlorine"], "series": [{"series": "A molecule breaks one of a surface atom's bonds (the proton's relay: none; the surface: α-cristobalite SiO₂(101) with 4.9 single silanols per nm²; the site: 1; the bond: to *O (a back bond); the atom's end groups: Cl; the atom's bonds to the solid: 3)", "what_changes": "the etchant", "here": "Cl₂"}, {"series": "A molecule breaks one of a surface atom's bonds (the etchant: Cl₂; the proton's relay: none; the surface: α-cristobalite SiO₂(101) with 4.9 single silanols per nm²; the site: 1; the bond: to *O (a back bond); the atom's bonds to the solid: 3)", "what_changes": "the atom's end groups", "here": "Cl"}, {"series": "A molecule breaks one of a surface atom's bonds (the etchant: Cl₂; the proton's relay: none; the atom's end groups: Cl; the atom's bonds to the solid: 3; the kind of bond: one to the solid)", "what_changes": "the surface and its site, and where an atom has unlike bonds the one that breaks", "here": "α-cristobalite SiO₂(101) with 4.9 single silanols per nm²; site 1; (*O)₃SiCl; bond to *O (a back bond)"}, {"series": "A molecule breaks one of a surface atom's bonds (the etchant: Cl₂; the proton's relay: none; the surface: α-cristobalite SiO₂(101) with 4.9 single silanols per nm²; the site: 1; the atom's end groups at first: Cl; the kind of bond: one to the solid; the earlier steps' gas: HCl)", "what_changes": "the number of earlier steps on that atom", "here": "0, (*O)₃SiCl, bond to *O (a back bond)"}, {"series": "A molecule breaks one of a surface atom's bonds (the etchant: X₂; the proton's relay: none; the surface: α-cristobalite SiO₂(101) with 4.9 single silanols per nm²; the site: 1; the bond: to *O (a back bond); the atom's end groups: X; the atom's bonds to the solid: 3)", "what_changes": "the halogen X", "here": "Cl"}], "method": {"slab": "The slab was cut from the bulk crystal, with two sheets of tetrahedra. Its lowest layers are held at the bulk's places, and their cut bonds are capped with H. Its top was annealed with the learned potential PET-MAD-S 1.6, and r²SCAN+rVV10 then chose among several forms. For this record DFT relaxed all but the 40 held atoms of the slab's 111 (Si₃₂H₁₅O₆₃Cl), in a periodic cell of 12.86 by 12.86 Å at 99° (1.63 nm²) that is 25 Å high. The cell's sides and the held atoms' places were set beforehand, with our DFT code, another plane-wave PAW code.", "dft": "Plane-wave PAW DFT in VASP 6.6.1, with a cutoff of 500 eV, the Γ point alone, Gaussian smearing of 0.01 eV and a dipole correction. Each gas is one molecule in a box, at the same cutoff. The PAW datasets are VASP's Cl_h, H_GW, O_GW_new and Si, whose projectors are applied in real space on slabs. Structures were converged on r²SCAN+rVV10's own forces, to 0.03 eV/Å unless a doubt says otherwise, by our optimiser, in which a learned potential only chooses the next point. Each energy is then a single point from a fresh start, with its total moment held at a whole number. Where a closed shell on a slab had orbitals that polarise easily, or a narrow gap, a start with opposed moments was tried too, and a triplet if that won, if the gap was narrow or, in r²SCAN+rVV10, if one atom had filled and empty levels close together. A molecule with a small gap was tried at other total moments. Other methods began from r²SCAN+rVV10's moments, and on a slab kept an open shell's total. The lowest state is given, and that search can miss a lower one. The values in HSE06-D3(BJ), rev-vdW-DF2 and RPBE are such single points on r²SCAN+rVV10's structures, and not those methods' own minima or saddles. RPBE has no dispersion term, so can put a state that dispersion binds, as it does a large adsorbed molecule, far too high. Short launches in RPBE start each run, seed its spins, and print the charges of r²SCAN+rVV10's orbitals, which they then hold still. Their energies and forces, of which VASP can warn, aren't used. HSE06's exact exchange is on VASP's coarser grid (PRECFOCK = Fast), which by an estimate puts about 1% of such cases off by 0.02 to 0.05 eV, or over 10% of a small value.", "search": "Paths were searched with the potential PET-MAD (PET-MAD-S 1.6, learned from r²SCAN without spin), with D3(BJ) added. From 3 choices of reacting atoms it relaxed 220 poses with the bonds half made, tried to climb from 27 of them to saddles, and drove the bonds from 16 other starts, and found 35 paths, repeats included. 4 of the lowest paths were then tried in DFT. The record gives one that runs downhill from the gas if there is one, and otherwise the lowest, preferring those without side reactions. Each saddle has a negative curvature in DFT, and was followed down on both sides. A lower path, or another reaction altogether, may exist. Any barrier between the gas and the path's start wasn't searched for in DFT. Beside those counts, a second search from 40 new starts, with another learned potential, offered DFT two further paths. The path that is given came from it. Paths that begin after some other reaction were refused. The lowest product was also sought by a second search, from new starts.", "clusters": "A value “on a cluster” is the slab's in HSE06-D3(BJ), plus the named method's less HSE06-D3(BJ)'s on H5Cl3O3Si2, which is cut from each structure around the reacting atoms, with H on its 5 cut bonds. A gas is its own cluster. Those runs are PySCF's, all-electron and scalar-relativistic (X2C), with density fitting and no counterpoise correction. The functionals are in x2c-TZVPPall with added diffuse functions, and the VV10 and rVV10 terms are evaluated on densities that were converged without them. CCSD(T) is on restricted Hartree–Fock orbitals in x2c-TZVPPall, with a frozen core, and without the empty natural orbitals that MP2 and HSE06 hardly fill. MP2 adds those orbitals and the step to x2c-QZVPPall with diffuse functions, without extrapolating. Whatever the cluster leaves out, such as most of a molecule's binding by dispersion, stays the hybrid's. As a test of the cut, the change from r²SCAN+rVV10 to HSE06-D3(BJ) in the barrier differs by 0.03 eV between cluster and slab, or 1% of that value. In six steps of deposition, ωB97M-V's values on a cluster lay a mean 0.07 eV (6%) from its values on the whole slab in our DFT code, mostly binding more, and 0.19 eV (25%) for one adsorption.", "zero_point_terms": "They are harmonic, from the vibrations of 8 atoms at and around the reacting bonds, with all the others held. DFT's are from central differences of 0.03 Å, which soften the turning of an X–H, so that a free H₂'s or HF's reads up to about 200i cm⁻¹. "}, "known_errors": ["Where 17 saddles from the same search were set against experiments, mostly for small molecules on silicon and metals, r²SCAN+rVV10's energy from the gas was off by 0.38 eV on average (70% of their mean size), and too low in 16. Against seven measured activation energies of eliminations from silanes, halodisilanes and germanes in the gas, r²SCAN+rVV10 with zero-point terms was off by 0.18 eV on average (8%), and missed our mark on the changes between like reactions (0.28 eV off, or about 100% of their mean size). On those molecules ωB97M-V (7%) and CCSD(T) (5%) met our marks. The highest step of one atom's removal didn't predict the measured activation energies of eight whole etches of Si and SiO₂, and missed our mark. Three of those, all by halogens or their atoms, had a stage for which no path to a stable product was found, and the other five were off by 0.8 eV on average (about 80%). These checks, and any counts of repeated searches, are from calculations in our DFT code, another code. The quickest 26 of 28 steps that were searched afresh in both codes had the same sort of outcome, though in one a search found only a part of the path. Their r²SCAN+rVV10 barriers and other energies differed by a mean 0.018 eV (under 2%), and by at most 0.05 eV but for two reaction energies (0.13 and 0.28 eV), whose searches probably found different products. The other 2 weren't compared.", "In a random 44 steps with a whole barrier, a harder search from another seed moved that by a mean 0.04 eV (3%), and lowered no highest saddle by over 0.05 eV, but in two it found only a barrier 0.3 or 0.5 eV (5 or 48%) higher. Of eight with a partial or stray path, it lowered one by 1.05 eV (75% of those barriers' mean). Of 11 with no barrier, it gave a saddle in one. ", "Energies are electronic ones, extrapolated to no smearing, with no zero-point, thermal or entropy terms and no spin–orbit coupling. They hold for this slab and coverage, and the slab's size wasn't varied for this case."], "doubts": ["In this step both of the molecule's halves form new bonds. A step in which one atom is taken and the rest escapes as a radical wasn't searched, and may be easier."], "reacting_bonds": {"mechanism_searched": "The reacting Si atom gains Cl, and the O atom from which it parts gains Cl.", "site_and_mechanism": "directly", "bonds_to_form": ["Si81–Cl112", "O57–Cl113"], "bonds_to_break": ["Cl112–Cl113", "Si81–O57"]}, "outcome": "One saddle was found on the path.", "values": [{"quantity": "barrier", "definition": "The energy of the saddle less that of the path's start.", "eV": {"r²SCAN+rVV10": 2.93, "CCSD(T) on a cluster": 3.53, "HSE06-D3(BJ)": 3.15, "rev-vdW-DF2": 2.73, "RPBE": 3.07, "ωB97M-V on a cluster": 3.44}, "agreement": "The slab's 3 methods with dispersion span 0.42 eV, or 14% of r²SCAN+rVV10's value.", "zero_point_term_to_add_eV": {"r²SCAN+rVV10": -0.02}}, {"quantity": "saddle's energy from the gas", "definition": "The energy of the saddle less that of the reactants apart. It's negative where the saddle lies below the gas's level.", "eV": {"r²SCAN+rVV10": 2.54, "CCSD(T) on a cluster": 3.18, "HSE06-D3(BJ)": 2.79, "rev-vdW-DF2": 2.37, "RPBE": 3.17, "ωB97M-V on a cluster": 3.09}, "agreement": "The slab's 3 methods with dispersion agree on the sign, and span 0.42 eV, or 17% of r²SCAN+rVV10's value. RPBE, without dispersion, has the same sign as r²SCAN+rVV10.", "zero_point_term_to_add_eV": {"r²SCAN+rVV10": 0.0}}, {"quantity": "reverse barrier", "definition": "The energy of the saddle less that of the path's end.", "eV": {"r²SCAN+rVV10": 0.56, "CCSD(T) on a cluster": 0.95, "HSE06-D3(BJ)": 0.68, "rev-vdW-DF2": 0.4, "RPBE": 0.27, "ωB97M-V on a cluster": 0.97}, "agreement": "The slab's 3 methods with dispersion span 0.28 eV, or 50% of r²SCAN+rVV10's value.", "zero_point_term_to_add_eV": {"r²SCAN+rVV10": -0.01}}, {"quantity": "largest rise", "definition": "Each method's own largest rise from one state to a later one, between the reactants and the products, among the states that it calculated. In r²SCAN+rVV10 it's from the path's start to the saddle.", "eV": {"r²SCAN+rVV10": 2.93, "CCSD(T) on a cluster": 3.53, "HSE06-D3(BJ)": 3.15, "rev-vdW-DF2": 2.73, "RPBE": 3.17, "ωB97M-V on a cluster": 3.44}, "agreement": "The slab's 3 methods with dispersion span 0.42 eV, or 14% of r²SCAN+rVV10's value.", "zero_point_term_to_add_eV": {"r²SCAN+rVV10": -0.02}}, {"quantity": "adsorption energy", "definition": "The energy of the path's start less that of the reactants apart. It's negative where the gas binds, before it reacts. Only places near the reacting sites were searched.", "eV": {"r²SCAN+rVV10": -0.39, "CCSD(T) on a cluster": -0.35, "HSE06-D3(BJ)": -0.36, "rev-vdW-DF2": -0.36, "RPBE": 0.1, "ωB97M-V on a cluster": -0.35}, "agreement": "The slab's 3 methods with dispersion agree on the sign, and span 0.03 eV, or 8% of r²SCAN+rVV10's value. RPBE, without dispersion, has the opposite sign to r²SCAN+rVV10.", "zero_point_term_to_add_eV": {"r²SCAN+rVV10": 0.02}}, {"quantity": "reaction energy", "definition": "The energy of the path's end less that of the reactants apart. It's negative where the step releases energy. The product is the minimum in which this path ends, and may not be the lowest.", "eV": {"r²SCAN+rVV10": 1.98, "CCSD(T) on a cluster": 2.23, "HSE06-D3(BJ)": 2.11, "rev-vdW-DF2": 1.97, "RPBE": 2.9, "ωB97M-V on a cluster": 2.12}, "agreement": "The slab's 3 methods with dispersion agree on the sign, and span 0.14 eV, or 7% of r²SCAN+rVV10's value. RPBE, without dispersion, has the same sign as r²SCAN+rVV10.", "zero_point_term_to_add_eV": {"r²SCAN+rVV10": 0.01}}, {"quantity": "reaction energy to the lowest product found", "definition": "The same equation's energy, to the lowest product of a separate search over sites and conformers, which a learned potential proposed and DFT relaxed. No path to that product was calculated. This case's series take this value. Its route or site: directly. In it O57 is bonded to Si53 and Cl113; Si81 is bonded to O85, O78, Cl111 and Cl112; Cl112 is bonded to Si81; Cl113 is bonded to O57 and Si53.", "eV": {"r²SCAN+rVV10": 1.89, "HSE06-D3(BJ)": 2.02, "rev-vdW-DF2": 1.9, "RPBE": 2.85}, "agreement": "The slab's 3 methods with dispersion agree on the sign, and span 0.13 eV, or 7% of r²SCAN+rVV10's value. RPBE, without dispersion, has the same sign as r²SCAN+rVV10."}], "rate_constants": {"about": "log₁₀ of rates in s⁻¹ over one saddle at one site, by harmonic transition-state theory. Each takes its method's energies, and r²SCAN+rVV10's quantum vibrations of the atoms that the zero-point terms cover, with those under 50 cm⁻¹ raised to that. The spread is that of the methods with dispersion. It isn't the whole error, since tunnelling, other paths, anharmonic motion and the other atoms' entropy are left out. None is given where a barrier is too low for the theory, or from a molecule that the method binds by under 3kT. They haven't been checked against measurements, and aren't rates of growth or etching.", "tables": [{"of": "From the gas over the saddle. It's for a free site and an ideal gas at 1 Torr, and holds while adsorbed molecules mostly desorb again. None is given where they would mostly fill the site.", "rates": [{"celsius": 25, "log10_per_second": {"r²SCAN+rVV10": -41.8, "CCSD(T) on a cluster": -52.6, "HSE06-D3(BJ)": -46.0, "rev-vdW-DF2": -39.1, "RPBE": -52.5, "ωB97M-V on a cluster": -51.1}, "spread_in_decades": 13.5}, {"celsius": 250, "log10_per_second": {"r²SCAN+rVV10": -23.1, "CCSD(T) on a cluster": -29.3, "HSE06-D3(BJ)": -25.6, "rev-vdW-DF2": -21.6, "RPBE": -29.2, "ωB97M-V on a cluster": -28.5}, "spread_in_decades": 7.7}, {"celsius": 600, "log10_per_second": {"r²SCAN+rVV10": -13.1, "CCSD(T) on a cluster": -16.8, "HSE06-D3(BJ)": -14.5, "rev-vdW-DF2": -12.1, "RPBE": -16.7, "ωB97M-V on a cluster": -16.2}, "spread_in_decades": 4.7}]}, {"of": "From the path's start over the saddle. The molecule can desorb instead, so this doesn't rank gases by how readily they react.", "rates": [{"celsius": 25, "log10_per_second": {"r²SCAN+rVV10": -37.9, "CCSD(T) on a cluster": -48.1, "HSE06-D3(BJ)": -41.7, "rev-vdW-DF2": -34.6, "RPBE": null, "ωB97M-V on a cluster": -46.6}, "spread_in_decades": 13.5}, {"celsius": 250, "log10_per_second": {"r²SCAN+rVV10": -16.8, "CCSD(T) on a cluster": -22.6, "HSE06-D3(BJ)": -18.9, "rev-vdW-DF2": -14.9, "RPBE": null, "ωB97M-V on a cluster": -21.7}, "spread_in_decades": 7.7}, {"celsius": 600, "log10_per_second": {"r²SCAN+rVV10": -5.5, "CCSD(T) on a cluster": -9.0, "HSE06-D3(BJ)": -6.8, "rev-vdW-DF2": -4.4, "RPBE": null, "ωB97M-V on a cluster": -8.5}, "spread_in_decades": 4.6}]}, {"of": "Backwards from the path's end over the saddle.", "rates": [{"celsius": 25, "log10_per_second": {"r²SCAN+rVV10": 2.9, "CCSD(T) on a cluster": -3.7, "HSE06-D3(BJ)": 0.8, "rev-vdW-DF2": 5.6, "RPBE": 7.8, "ωB97M-V on a cluster": -4.0}, "spread_in_decades": 9.6}, {"celsius": 250, "log10_per_second": {"r²SCAN+rVV10": 7.0, "CCSD(T) on a cluster": 3.2, "HSE06-D3(BJ)": 5.8, "rev-vdW-DF2": 8.5, "RPBE": 9.7, "ωB97M-V on a cluster": 3.0}, "spread_in_decades": 5.5}, {"celsius": 600, "log10_per_second": {"r²SCAN+rVV10": 9.1, "CCSD(T) on a cluster": 6.9, "HSE06-D3(BJ)": 8.4, "rev-vdW-DF2": 10.0, "RPBE": 10.8, "ωB97M-V on a cluster": 6.7}, "spread_in_decades": 3.3}]}]}, "states": {"about": "All of these are r²SCAN+rVV10's, unless a key names another method. An atom's number is its place in the cell, and a bonded neighbour is any atom within about 1.3 times the sum of the covalent radii, which at a saddle can be a mere contact. Energies count from the surface before the step, with any arriving gas far away. An imaginary wavenumber is from DFT's curvature along a direction that the optimiser's model gave, so its size is roughly a lower limit. A slab's gap and edges are those of the whole thin slab at its k-points, surface states and underside included, so they aren't the material's own. Where a molecule has no bound empty level, its LUMO is a state of its box. The dipole is the whole cell's, and is positive where its positive end is on top. Bader's charges are from VASP's smooth valence density, in basins that critic2 found, and in tests lay up to 0.23 e from those of our DFT code (about 6% of Si's, and 10% of H's). ", "in_order": [{"state": "the surface before the step", "is": "a minimum", "lengths_Å": {"Si81–O57": 1.61}, "bonded_neighbours_Å": {"O57": "Si81 1.61, Si53 1.62", "Si81": "O85 1.61, O78 1.61, O57 1.61, Cl111 2.04"}, "bader_charges_e": {"O57": -1.63, "Si81": 3.18}, "gap_eV": {"r²SCAN+rVV10": 6.64, "HSE06-D3(BJ)": 7.7}, "band_edges_from_the_vacuum_eV": {"r²SCAN+rVV10": {"highest_filled": -8.23, "lowest_empty": -1.58}, "HSE06-D3(BJ)": {"highest_filled": -9.13, "lowest_empty": -1.43}}, "dipole_e_Å": -0.14, "angles_deg": {"Si81–O57–Si53": 141}}, {"state": "the arriving gas", "is": "a molecule of Cl₂", "lengths_Å": {"Cl112–Cl113": 1.99}, "bonded_neighbours_Å": {"Cl112": "Cl113 1.99", "Cl113": "Cl112 1.99"}, "bader_charges_e": {"Cl112": 0.0, "Cl113": 0.0}, "homo_lumo_gap_eV": {"r²SCAN+rVV10": 3.5, "HSE06-D3(BJ)": 4.8}}, {"state": "the path's start", "is": "a minimum", "energy_eV": -0.39, "lengths_Å": {"Si81–Cl112": 6.29, "O57–Cl113": 5.21, "Cl112–Cl113": 2.01, "Si81–O57": 1.62}, "bonded_neighbours_Å": {"O57": "Si81 1.62, Si53 1.62", "Si81": "O85 1.61, O78 1.62, O57 1.62, Cl111 2.02", "Cl112": "Cl113 2.01", "Cl113": "Cl112 2.01"}, "bader_charges_e": {"O57": -1.63, "Si81": 3.18, "Cl112": -0.06, "Cl113": 0.05, "sum over the atoms from the gas": -0.01}, "gap_eV": {"r²SCAN+rVV10": 3.63, "HSE06-D3(BJ)": 4.93}, "dipole_e_Å": -0.09}, {"state": "the saddle", "is": "a saddle", "energy_eV": 2.54, "lengths_Å": {"Si81–Cl112": 2.73, "O57–Cl113": 1.78, "Cl112–Cl113": 2.4, "Si81–O57": 2.96}, "angles_deg": {"Cl113–Cl112–Si81": 50, "O57–Si81–Cl112": 94, "Cl112–Cl113–O57": 166, "Si81–O57–Cl113": 48}, "bonded_neighbours_Å": {"O57": "Si53 1.64, Cl113 1.78", "Si81": "O78 1.59, O85 1.60, Cl111 2.02, Cl113 2.21", "Cl112": "Cl113 2.40", "Cl113": "O57 1.78, Si81 2.21, Cl112 2.40"}, "bader_charges_e": {"O57": -1.1, "Si81": 3.06, "Cl112": -0.48, "Cl113": 0.03, "sum over the atoms from the gas": -0.45}, "gap_eV": {"r²SCAN+rVV10": 4.01, "HSE06-D3(BJ)": 5.09}, "dipole_e_Å": -0.24}, {"state": "the path's end", "is": "a minimum", "energy_eV": 1.98, "lengths_Å": {"Si81–Cl112": 2.08, "O57–Cl113": 1.69, "Cl112–Cl113": 2.86, "Si81–O57": 3.55}, "bonded_neighbours_Å": {"O57": "Si53 1.66, Cl113 1.69", "Si81": "O78 1.61, O85 1.61, Cl111 2.04, Cl112 2.08", "Cl112": "Si81 2.08", "Cl113": "O57 1.69, Si53 2.63"}, "bader_charges_e": {"O57": -1.02, "Si81": 3.1, "Cl112": -0.73, "Cl113": 0.18, "sum over the atoms from the gas": -0.55}, "gap_eV": {"r²SCAN+rVV10": 3.98, "HSE06-D3(BJ)": 5.42}, "dipole_e_Å": -0.11, "other_bonds_since_the_reactants": "Si53–Cl113 formed"}]}, "structures": {"about": "Positions in Å of the reacting groups and the atoms that hold them, with the vacuum along +z. The minima and saddles are r²SCAN+rVV10's. The slab is periodic in its plane, so two bonded atoms may be printed a cell apart.", "the path's start": "Si53 6.27 9.97 11.30; O57 5.29 11.20 11.65; O78 3.72 13.15 12.42; Si81 5.08 12.35 12.77; O85 6.32 13.37 12.83; Cl111 4.89 11.52 14.61; Cl112 1.02 8.76 15.98; Cl113 2.88 8.38 15.30", "the saddle": "Si53 6.33 9.85 11.29; O57 5.21 11.01 11.60; O78 3.64 13.56 12.44; Si81 4.84 13.30 13.45; O85 6.32 13.39 12.85; Cl111 4.79 14.71 14.90; Cl112 3.84 11.74 15.46; Cl113 4.72 11.10 13.31", "the path's end": "Si53 6.35 9.85 11.26; O57 5.18 11.02 11.39; O78 3.62 13.61 12.53; Si81 4.76 13.73 13.65; O85 6.21 13.54 12.97; Cl111 4.72 15.48 14.69; Cl112 4.32 12.51 15.28; Cl113 4.63 10.85 12.98"}, "run_times": ["search for the lowest product with the learned potential PET-MAD and D3(BJ), 2 runs (113 atoms): 683 to 770 s each on 16 vCPUs (AMD EPYC).", "search for the step's paths with the learned potential PET-MAD and D3(BJ) (113 atoms): 3,582 s on 16 vCPUs (Intel Xeon).", "starts for a second search with the learned potential PET-MAD and D3(BJ) (113 atoms): 393 s on 8 vCPUs (AMD EPYC).", "searches for saddles and their ends with a learned potential, and not DFT (113 atoms): 208 s on one shared H100.", "single points on a second search's paths with the learned potential PET-MAD and D3(BJ) (113 atoms): 189 s on 4 vCPUs (AMD EPYC).", "first guesses at the step's saddles with the learned potential PET-MAD and D3(BJ) (113 atoms): 304 s on 16 vCPUs (Intel Xeon).", "relaxations with a learned potential, and not DFT (113 atoms): 48 s on one shared H100.", "checks of the proposed structures with the learned potential PET-MAD and D3(BJ) (113 atoms): 29 s on 8 vCPUs (AMD EPYC).", "single points of a molecule or a capped cluster in HSE06-D3(BJ), ωB97M-V, r²SCAN+rVV10, in a triple-zeta basis, in PySCF, 5 runs (2 to 13 atoms): 11 to 124 s each on 8 vCPUs (AMD EPYC, Intel Xeon).", "CCSD(T) of a molecule or a capped cluster in a triple-zeta basis, with MP2 in a quadruple-zeta one, in PySCF, 2 runs (2 to 11 atoms): 8 to 133 s each on 8 vCPUs (AMD EPYC, Intel Xeon).", "CCSD(T) of a molecule or a capped cluster in a triple-zeta basis, with MP2 in a quadruple-zeta one, in PySCF, 3 runs (13 atoms): 295 to 422 s each on 16 vCPUs (AMD EPYC)."]}